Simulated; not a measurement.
{"step": "NH2* → NH* + H*", "covered_by": "NH*, 16 in the cell, or 14.4 a nm²", "face": "Mo(321)", "about": "Part of a network of reactions for the thermal atomic layer deposition of Mo on itself. The slab was cut from the crystal at rev-vdW-DF2's lattice (a = 3.149 Å), and is 8.2 Å thick, with its lowest 45% of atoms held. It has narrow (110) terraces, between close-packed steps. In rev-vdW-DF2's tests of this slab with Cl, CO and an adatom, a finer k-mesh than the energies' moved an energy of adsorption by up to 0.02 eV (0.9%), a wider cell (where the site was the same) by 0.010 eV (0.5%), and more held layers by 0.007 eV (0.4%), where the percentages are of those energies' mean size.", "method": "Plane-wave PAW DFT in our DFT code. rev-vdW-DF2 made the structures and vibrations, from starts that learned potentials proposed, and r²SCAN+rVV10, optB88-vdW and RPBE are single points on those structures. optB88-vdW is close kin to rev-vdW-DF2, so their agreement shows little. RPBE has no dispersion, so it binds large fragments too weakly, to the slab and to each other. A star marks what is adsorbed. Energies are electronic, with no zero-point energy unless they say so. PET-MAD ran with D3 dispersion. The slab is Mo66, with its lowest 30 atoms held, in a cell of 1.11 nm² by 25 Å, with a dipole correction. Its k-mesh is 2×2 shifted for structures and 3×3 for energies, which are extrapolated from a Gaussian smearing of 0.2 eV. Each energy had a search for lower electronic states. rev-vdW-DF2's also tested for a magnet, and the other methods have spin only where it found one. In a bond or a structure the slab's atoms are marked (s) and the layer's (l), and z is from the slab's highest atom under the layer alone. Atoms count as bonded within 1.22 times the sum of their covalent radii plus 0.1 Å, and hollows of different stacking aren't told apart. Wavenumbers are with the slab held still, so by the reduced mass the stretch of a bond to one of its atoms is too low, by up to about half where that atom is much the lighter. The layer is held still too, so the stretch of a heavy atom's bond to one of its light atoms can be several times too low. The layer's copies are spectators, and whatever the equation names is added to them. Every structure has that same count, which stay whole on the slab but are arranged anew, and its energy is taken against the layer alone, as its own search arranged it, which needn't be the lowest way. What is added can squeeze the spectators into the rest of a small cell, which can cost more than on a wide face at this coverage. Only a metal atom that is added, bare or in a complex, may bond to spectators, and not if one of its ligands is their like. Any other bond to one counts as another species, and so as another step. Whether such a layer would form, or last at a process's temperature, isn't tested here. Each reactant and product is at its lowest found, in a cell of its own with the whole layer.", "the_layer_alone_in_rev-vdW-DF2": {"copies_by_their_bonds": {"N to 3 Mo": 6, "N to 4 Mo": 6, "N to 2 Mo": 4}}, "search": "The learned potential PET-MAD began 18 scans and 40 guesses with the bonds half made, tried tops in 96 further arrangements of the spectators, and refined the lowest. DFT tried 1 of its lowest paths, and a lower one may exist. Moves between sites, of the spectators too, are taken to be faster than the step.", "known_errors": ["Against 15 barriers of small molecules on Ru, Rh, Ir and NiAl, derived from measurements (three are those of functionals that match molecular beams, one of them RPBE), the mean absolute error was 0.41 eV (46% of the mean size) in rev-vdW-DF2, 0.50 (55%) in r²SCAN+rVV10, 0.35 (39%) in optB88-vdW and 0.16 (18%) in RPBE. On average rev-vdW-DF2 put the 7 from the gas 0.56 eV (77%) too low, the 5 splittings on the surface 0.29 eV (31%) too low and the 3 recombinations 0.28 eV (22%) too high. In rev-vdW-DF2, 29 differences between them of over 0.2 eV (0.87 on average) were 58% off, and 86% had the right sign. So rev-vdW-DF2 missed our pass mark (0.2 eV and 25%, with differences under 50% off and 85% right in sign). RPBE met it. Trends between faces are barely tested. No measured case had a halogen, a precursor or a large ligand, or was on Mo or a silicide.", "That check is of clean faces. Among spectators only two values were checked, water's binding among O on Ru and CO's barrier to burning among O on Rh (with 0.44 of a layer, against the measured 0.5), and the mean absolute error was 0.18 eV (20% of the mean size) in rev-vdW-DF2, 0.33 (37%) in r²SCAN+rVV10, 0.18 (21%) in optB88-vdW and 0.27 (30%) in RPBE. These are too few for a pass.", "A lower arrangement may exist. A fragment that is no step's reactant has seldom had such a start.", "Of 161 random states and tops on covered faces, a search twice as long from another seed found one lower by over 0.1 eV for 29 (18%), by 1.12 eV at most, and only a higher one for 25. It found one for 1 of the 2 that had none.", "In 14 random cases with no spin in the narrower cells, VASP's r²SCAN+rVV10 gave the saddles' heights over their two ends within 0.008 eV of this program's on average (1.0% of their mean size), and 0.04 eV at worst."], "outcome": "The top is a saddle that was converged on DFT's forces, with a negative curvature along its mode. DFT relaxations from its two sides gave the structures before and after it. Those could stop at 0.05 eV/Å, so either may be a shelf and no true minimum.", "top_above_the_reactants_eV": {"covered": {"rev-vdW-DF2": 1.71, "r²SCAN+rVV10": 1.79, "optB88-vdW": 1.78, "RPBE": 1.74, "range": "0.08 eV, 5% of their mean size (0.08 eV without RPBE)"}, "clean": {"rev-vdW-DF2": 1.03, "r²SCAN+rVV10": 1.09, "optB88-vdW": 1.11, "RPBE": 1.25}}, "top_above_the_products_eV": {"covered": {"rev-vdW-DF2": 1.61, "r²SCAN+rVV10": 1.67, "optB88-vdW": 1.65, "RPBE": 1.61, "range": "0.06 eV, 4% of their mean size (0.06 eV without RPBE)"}, "clean": {"rev-vdW-DF2": 1.43, "r²SCAN+rVV10": 1.57, "optB88-vdW": 1.5, "RPBE": 1.52}}, "reaction_energy_eV": {"covered": {"rev-vdW-DF2": 0.1, "r²SCAN+rVV10": 0.12, "optB88-vdW": 0.13, "RPBE": 0.13, "range": "0.03 eV, 25% of their mean size (0.03 eV without RPBE)", "signs": "agree"}, "clean": {"rev-vdW-DF2": -0.4, "r²SCAN+rVV10": -0.48, "optB88-vdW": -0.38, "RPBE": -0.27}}, "rise_of_the_top_from_the_clean_face_eV": {"rev-vdW-DF2": 1.09, "r²SCAN+rVV10": 1.12, "optB88-vdW": 1.08, "RPBE": 1.08, "range": "0.04 eV, 4% of their mean size (0.04 eV without RPBE)", "signs": "agree"}, "rates": {"about": "By transition-state theory, at kT/h over the highest in free energy of the top and the two sides, with no tunnelling, diffusion or count of equivalent paths. Where two fragments meet, a constant is per site, and is to be multiplied by both coverages. The adsorbate's atoms vibrate harmonically on a rigid slab, with imaginary modes and those under 50 cm⁻¹ raised to that, which understates the entropy of what is loosely bound. They leave out the layer's own vibrations and the entropy of its arrangements.", "°C": [200, 300, 400], "forward": {"rev-vdW-DF2_zero_point_change_to_the_top_eV": -0.16, "rev-vdW-DF2_prefactor_over_the_top_at_300_°C_per_s": "6.0e+12", "log10_rate_constant_per_s": {"rev-vdW-DF2": [-3.8, -0.9, 1.2], "r²SCAN+rVV10": [-4.7, -1.6, 0.6], "optB88-vdW": [-4.6, -1.5, 0.6], "RPBE": [-4.1, -1.1, 1.0], "range": [0.9, 0.7, 0.6], "range_without_RPBE": [0.9, 0.7, 0.6]}}, "backward": {"rev-vdW-DF2_zero_point_change_to_the_top_eV": -0.01, "rev-vdW-DF2_prefactor_over_the_top_at_300_°C_per_s": "6.7e+12", "log10_rate_constant_per_s": {"rev-vdW-DF2": [-4.2, -1.2, 0.9], "r²SCAN+rVV10": [-4.9, -1.7, 0.4], "optB88-vdW": [-4.7, -1.6, 0.6], "RPBE": [-4.2, -1.2, 0.9], "range": [0.7, 0.5, 0.5], "range_without_RPBE": [0.7, 0.5, 0.5]}}}, "in_rev-vdW-DF2": {"apart": {"NH2*": "N to 2 Mo", "H*": "H to 2 Mo", "NH*": "N to 2 Mo"}, "along_the_path": {"before": {"eV_against_the_top_on_the_structures_mesh": -0.07, "parting_N1–H2_Å": 1.07, "bonded": "N to 3 Mo; H to 1 Mo"}, "top": {"eV_against_the_top_on_the_structures_mesh": 0.0, "parting_N1–H2_Å": 1.24, "bonded": "N to 3 Mo; H to 1 Mo"}, "after": {"eV_against_the_top_on_the_structures_mesh": -1.67, "parting_N1–H2_Å": 2.61, "bonded": "N to 3 Mo; H to 2 Mo"}}, "at_the_top": {"bonds_to_the_slab_Å": {"N1–Mo(s)": [2.1, 2.13, 2.16], "H2–Mo(s)": [1.87]}, "own_bonds_Å": {"N1–H2": 1.24, "N1–H3": 1.03}, "bader_charge_e": -0.68, "bader_charges_e": {"N1": -1.15, "H2": 0.12, "H3": 0.34}, "work_function_eV": {"the_layer_alone": 3.25, "with_it": 3.1}, "wavenumbers_cm-1": "961i 390 458 596 672 716 1089 1631 3309", "to_the_nearest_spectators_Å": ["N1–N(l) 2.65", "N1–N(l) 2.77", "N1–N(l) 2.84"], "structure_Å": "N1 0.00 0.00 0.59; H2 0.11 1.15 1.04; H3 -0.20 -0.49 1.47; Mo(s) -1.27 0.59 -1.02; Mo(s) 0.75 -1.19 -0.98; Mo(s) 1.55 1.32 -0.13; N(l) -1.92 1.83 0.46; N(l) 2.05 -1.86 0.48; N(l) -0.81 -2.56 -0.34"}}, "run_times": ["a search for a fragment's layers with the learned potential PET-MAD (114 atoms): 2,376 s on 16 vCPUs (AMD EPYC).", "anneals by molecular dynamics, and relaxations with a learned potential, and not DFT (98 atoms): 132 s on one shared H100.", "relaxations with a learned potential, and not DFT (98 atoms): 1 s on one shared H100.", "rev-vdW-DF2 relaxation of a slab in our DFT code, 5 runs (98 atoms): 82 to 143 s each on 16 vCPUs (AMD EPYC, Intel Xeon).", "rev-vdW-DF2 single point on a slab in our DFT code, with a search for lower electronic states, 3 runs (98 to 101 atoms): 36 to 1,020 s each on 16 vCPUs (AMD EPYC, Intel Xeon).", "a search for a fragment's poses with the learned potential PET-MAD (69 atoms): 84 s on 16 vCPUs (AMD EPYC).", "a search for a step's saddles with the learned potential PET-MAD, 2 runs (69 to 101 atoms): 687 to 1,790 s each on 16 vCPUs (AMD EPYC, Intel Xeon).", "a search for a fragment's poses among spectators with the learned potential PET-MAD (101 atoms): 278 s on 16 vCPUs (Intel Xeon).", "rev-vdW-DF2 search for a saddle and its ends in our DFT code, with the learned potential PET-MAD choosing the steps (101 atoms): 316 s on 16 vCPUs (AMD EPYC).", "r²SCAN+rVV10 single point on a slab in our DFT code, with a search for lower electronic states, 2 runs (98 to 101 atoms): 177 to 230 s each on 16 vCPUs (AMD EPYC).", "optB88-vdW single point on a slab in our DFT code, with a search for lower electronic states, 2 runs (98 to 101 atoms): 75 to 84 s each on 16 vCPUs (AMD EPYC, Intel Xeon).", "RPBE single point on a slab in our DFT code, with a search for lower electronic states, 2 runs (98 to 101 atoms): 68 to 75 s each on 16 vCPUs (AMD EPYC, Intel Xeon).", "rev-vdW-DF2 force constants of an adsorbate by finite differences in our DFT code (101 atoms): 372 s on 16 vCPUs (Intel Xeon)."]}